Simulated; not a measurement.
{"formula": "Ce2MnN3", "space_group": "Immm", "property": "Raman spectrum", "method": {"name": "harmonic modes at Γ, from force constants by displacements in r²SCAN", "program": "The DFT code, with our own scripts for the modes and their symmetries", "known_error": "In our tests on 8 metals, half of 23 measured Raman lines were met within 2.1%, but three were 13 to 15% off."}, "notes": ["Only a few kinds of bond are examined in naming a mode's motion, so it may also stretch others.", "The lines' areas aren't calculated.", "The magnetic order has less symmetry than the atoms, and the modes are averaged over its domains, so any splitting that it causes is left out.", "Scattering by magnons is left out.", "The k-points can move a metal's low modes far: in our tests a denser mesh raised one by half in one metal, and made a large imaginary one real in another.", "The remaining notes are on the crystal's structure and ground state.", "r²SCAN leaves the 4f electron of trivalent Ce at the Fermi level, which can make an insulator a metal. A partly filled 4f shell has several states in r²SCAN, and a calculation can end in one that is up to 0.1 eV per atom above the lowest.", "r²SCAN can give a metal moments that are too large, or that the real one lacks, and can choose the wrong order."], "caution": "Some of these results are doubtful; see the notes after them.", "structure": {"cell": {"a": 3.492, "b": 3.786, "c": 12.468}, "sites": [["Ce", "4i", 0, 0, 0.353], ["Mn", "2a", 0, 0, 0], ["N", "2d", 0.5, 0, 0.5], ["N", "4i", 0, 0, 0.1628]], "relaxed_in": "r²SCAN", "starting_structure": "a measured one from the Crystallography Open Database"}, "values": {"lines_allowed_by_symmetry": 6, "strongest_line_cm-1": null, "strongest_line_percent_of_area": null, "strongest_line_efficiency_1e-9_per_cm_per_sr": null, "total_efficiency_1e-9_per_cm_per_sr": null, "lines": [{"frequency_cm-1": 125, "symmetry": "B2g", "kinetic_energy_and_motion": "Ce 100%"}, {"frequency_cm-1": 138, "symmetry": "B3g", "kinetic_energy_and_motion": "Ce 100%"}, {"frequency_cm-1": 201, "symmetry": "Ag", "kinetic_energy_and_motion": "Ce 100%"}, {"frequency_cm-1": 267, "symmetry": "B2g", "kinetic_energy_and_motion": "N 100%"}, {"frequency_cm-1": 354, "symmetry": "B3g", "kinetic_energy_and_motion": "N 100%"}, {"frequency_cm-1": 524, "symmetry": "Ag", "kinetic_energy_and_motion": "N 100%; stretches Mn–N"}], "optical_modes_by_where_symmetry_allows_them": {"Raman": "2Ag + 2B2g + 2B3g", "infrared": "3B1u + 3B2u + 3B3u"}}, "ground_state": {"method": "r²SCAN", "program": "dft", "energy_above_hull_meV_per_atom": 0, "magnetic_order": "antiferromagnetic"}, "notes_on_the_results": {"notes": ["In r²SCAN the crystal has no gap, so any laser would be in resonance.", "A separate calculation of its harmonic spectrum, by frozen waves, found no imaginary mode at its own wavevectors."]}, "run_times": {"this_property": ["r²SCAN finite-difference Γ-point phonons with their ground state (12 atoms, 560 k-points, spin-polarised): 42 min on 16 vCPUs (Intel Xeon)."]}}